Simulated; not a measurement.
{"material": "amorphous SiO₂/largely crystalline HfO₂ with an oxide layer of 75% Mo and 25% Pa", "family": "dipole layers between amorphous silica and largely crystalline hafnia", "design": {"dopant": "Pa", "codopant": "Mo", "share": 75}, "added_cations_1e14_per_cm2": {"Mo": 5.44, "Pa": 1.81}, "method": "Learned potentials made this structure. NEP89 quenched the two films, and PET-MAD relaxed them, and then, with every mass set to 25 u, melted the middle of the stack at 5000 K, held it at 3200 K for 4.5 ps, cooled it to 1400 K in 9 ps and then to 100 K, and relaxed it. r²SCAN at 500 eV (PAW, Γ point, dipole correction) then relaxed it for up to 12 steps, towards 0.12 eV/Å. Atoms tagged 0 stayed where the potentials put them, and those tagged 2 moved as one body. The undoped stacks' and crystalline oxides' values were calculated beforehand in the DFT code, with the same PAW files. A threshold shift is the vacuum step of a blank, which is the same stack with a layer of HfO₂, less this stack's.", "check_against_measurements": "This method missed its check: for six elements, differences between mean shifts were 0.32 V off, where 0.25 was allowed and predicting no change gives 0.44. That supports a large change's direction, and not its size. The other quantities are unchecked. No measured shift was compared for Mo. No measured shift was compared for Pa.", "limits": "There is no silicon channel, gate metal or fixed charge, and the layer was put at the interface by hand. The potentials have no explicit long-range electrostatics. PET-MAD's energies favour large dipoles more than r²SCAN's do, so it probably exaggerates differences between layers. The slab's free faces can set its gap. The melt's height is fixed by an assumed volume for each oxide, which the added thickness mostly repeats.", "note": "This is one small glass. Its step scatters from glass to glass by 0.6 to 1.2 V, depending on the layer, so only the mean of many is a prediction. A state's shares are as the DFT code divides it among the atoms, and another division would give other shares.", "zero_of_the_shifts": "The blank only adds HfO₂ to HfO₂, which should shift nothing, yet its vacuum step lies 0.26 ± 0.05 V from that of the stack with no layer, for an unknown cause. So the zero of these shifts is unsure by about that much, and those from the blank were mostly more negative than the measured ones. This layer's mean shift is negative from the blank and positive from the stack with no layer, so the calculation doesn't show which way it moves a threshold.", "threshold_shift_of_all_cells_V": {"mean": -0.238, "standard_error": 0.08, "cells": 124, "mean_from_the_stack_with_no_layer": 0.026}, "r2SCAN": {"vacuum_step_hafnia_less_silica_eV": 0.452, "slab_gap_eV": 0.312, "highest_filled_state_shares": {"Si": 0.0, "O": 0.94, "Hf": 0.05, "Mo": 0.0, "Pa": 0.0}, "lowest_empty_state_shares": {"Si": 0.03, "O": 0.4, "Hf": 0.0, "Mo": 0.57, "Pa": 0.0}, "threshold_shift_V": -1.073, "largest_force_left_eV_per_angstrom": 0.528, "dopants": {"Mo": {"effective_coordination_number": 4.38, "oxygen_bond_angstrom": 1.804, "share_of_its_oxygens_on_Si": 0.36, "share_of_its_oxygens_on_Hf": 0.36}, "Pa": {"effective_coordination_number": 4.91, "oxygen_bond_angstrom": 2.149, "share_of_its_oxygens_on_Si": 0.2, "share_of_its_oxygens_on_Hf": 0.6}}, "Si_O_Si_bridges": 41, "oxygens_on_one_Si": 14, "O_O_bonds": 0}, "structure_from_the_learned_potentials": {"cell_angstrom": [10.5, 10.5, 31.0], "elements": "Si O O Si Si O O O O Si O O O Si O Si O Si O O O O Si O Si Si Si Si O O Si O O O Si Si Si Si O O O O Si O O O Si O O O O O O O O Si O O O O O O O O O Si O Si O Si O Si O O O Hf O O Hf O Hf Hf Hf O O Hf Hf O Hf O O O Hf O Hf O O O O O Hf Hf O O Hf O Hf O O O O O O Hf Hf O O Hf O O O O O Hf O Hf O O O Hf O Hf O O O Hf Hf O O Hf O O O O Mo Mo O O O Mo Mo O Pa O O O O O O O O O O Mo O O O O Pa O O Mo O O O", "tags": "0111101011101010110111000111001100110100100001010011111111011110001000012122112121212112222112111121222122111121111221221211222222122112121121211111111111111111111111111111111", "positions_angstrom": [[6.169, 8.598, 8.684], [3.549, 9.811, 11.894], [9.839, 3.18, 9.921], [0.057, 10.181, 13.853], [6.334, 3.402, 14.675], [3.147, 6.063, 6.925], [2.371, 7.647, 11.204], [7.966, 6.501, 6.182], [5.055, 8.325, 10.017], [8.847, 7.842, 12.663], [0.697, 8.292, 20.011], [3.481, 0.656, 8.345], [8.922, 0.667, 10.016], [1.668, 5.991, 7.615], [7.224, 10.103, 12.066], [1.436, 3.488, 6.316], [4.661, 7.477, 12.487], [2.804, 0.502, 12.756], [7.749, 8.847, 8.876], [1.172, 5.505, 13.558], [5.509, 0.932, 10.331], [9.307, 6.403, 13.163], [9.06, 3.06, 6.662], [9.16, 4.525, 7.306], [2.323, 1.757, 8.533], [9.559, 4.439, 10.934], [6.685, 3.82, 11.652], [1.067, 7.09, 10.377], [2.502, 4.258, 5.303], [5.231, 5.897, 5.525], [8.949, 7.911, 9.625], [7.88, 4.656, 10.892], [0.892, 1.212, 9.054], [1.892, 6.64, 9.095], [3.922, 8.322, 11.312], [10.116, 5.082, 13.604], [6.396, 6.218, 6.669], [4.197, 7.092, 14.019], [6.425, 4.864, 7.606], [9.197, 1.808, 7.695], [5.462, 7.17, 15.081], [5.918, 7.503, 7.525], [6.14, 3.351, 7.029], [2.119, 2.193, 6.98], [5.834, 2.175, 8.099], [3.017, 2.838, 9.58], [3.899, 4.96, 5.952], [4.798, 2.999, 14.936], [10.445, 3.09, 5.721], [4.702, 3.563, 6.28], [2.859, 4.358, 11.825], [3.189, 0.707, 14.35], [0.055, 5.762, 10.704], [9.873, 3.954, 12.442], [6.458, 4.136, 13.19], [3.627, 3.144, 11.083], [5.235, 3.597, 10.921], [9.412, 0.562, 14.547], [7.493, 2.953, 6.147], [3.358, 1.824, 11.964], [8.328, 7.676, 11.107], [0.007, 8.304, 9.998], [1.178, 0.364, 12.822], [9.209, 6.753, 8.513], [0.376, 6.528, 6.695], [5.028, 0.92, 8.763], [9.942, 8.992, 12.872], [9.854, 1.72, 9.178], [5.696, 10.062, 8.263], [9.309, 6.097, 7.065], [1.32, 4.409, 7.676], [2.54, 4.661, 13.413], [7.446, 10.111, 23.879], [7.771, 4.88, 20.677], [2.192, 2.376, 25.645], [5.696, 3.747, 24.17], [3.861, 8.749, 19.988], [3.973, 3.604, 19.818], [3.948, 6.331, 25.272], [2.184, 8.742, 22.069], [2.196, 3.746, 24.172], [9.403, 9.336, 19.442], [9.195, 8.997, 24.172], [3.864, 0.959, 19.856], [5.698, 5.185, 25.696], [7.456, 2.986, 21.45], [0.5, 6.766, 18.366], [7.444, 7.585, 23.688], [0.448, 6.332, 25.272], [0.443, 7.584, 23.688], [9.196, 7.627, 25.645], [6.063, 1.178, 21.289], [8.348, 1.094, 16.237], [5.698, 10.436, 25.695], [0.624, 6.893, 21.619], [4.622, 9.093, 17.105], [8.171, 2.508, 19.726], [9.377, 3.296, 22.073], [2.193, 7.626, 25.647], [8.487, 8.519, 21.285], [2.195, 8.996, 24.174], [7.448, 6.332, 25.272], [3.94, 7.584, 23.689], [10.416, 5.708, 20.067], [0.446, 1.083, 25.27], [0.446, 10.11, 23.882], [0.559, 2.176, 21.501], [5.851, 9.104, 22.086], [5.64, 6.506, 21.616], [7.735, 4.889, 18.002], [0.442, 2.334, 23.686], [9.274, 7.773, 18.372], [7.276, 2.148, 14.917], [9.209, 4.18, 19.245], [7.647, 6.635, 21.71], [9.196, 10.435, 25.696], [3.939, 2.334, 23.686], [3.92, 7.431, 21.544], [0.448, 4.861, 23.883], [2.196, 10.434, 25.696], [2.142, 3.409, 21.991], [5.693, 2.377, 25.641], [9.395, 6.197, 22.415], [2.244, 9.956, 20.33], [2.199, 5.184, 25.697], [3.946, 1.083, 25.27], [9.193, 2.377, 25.641], [3.946, 4.86, 23.882], [5.694, 7.626, 25.644], [9.196, 3.748, 24.17], [8.616, 0.605, 21.802], [7.447, 1.083, 25.268], [3.945, 10.11, 23.882], [8.187, 6.916, 16.037], [3.117, 8.139, 14.538], [5.695, 8.998, 24.171], [3.851, 2.394, 21.468], [7.441, 2.336, 23.685], [5.553, 3.507, 22.085], [0.409, 1.433, 18.146], [9.197, 5.186, 25.696], [7.24, 9.877, 19.6], [7.447, 4.863, 23.88], [5.038, 5.648, 18.154], [3.672, 4.697, 18.416], [3.16, 2.244, 15.624], [10.102, 5.202, 17.471], [9.429, 2.486, 17.196], [3.728, 5.554, 14.023], [8.414, 5.276, 16.393], [7.144, 10.225, 21.403], [2.429, 6.154, 21.59], [2.581, 9.341, 16.258], [5.599, 9.868, 14.375], [1.704, 7.714, 17.095], [7.583, 8.192, 13.606], [1.581, 1.793, 16.385], [1.954, 10.38, 18.214], [7.406, 2.296, 11.73], [0.264, 0.441, 20.137], [2.33, 3.301, 14.244], [0.462, 2.948, 19.563], [9.544, 4.555, 14.996], [6.57, 8.672, 15.031], [2.246, 0.96, 21.717], [7.476, 9.525, 16.277], [2.357, 5.791, 18.815], [3.241, 3.743, 16.922], [5.229, 0.08, 18.431], [0.845, 9.549, 15.115], [4.045, 1.152, 16.743], [7.272, 0.744, 10.881], [6.867, 4.611, 15.61], [9.526, 0.017, 17.796], [6.627, 1.17, 17.558]]}, "structure_after_r2SCAN": {"cell_angstrom": [10.5, 10.5, 31.0], "elements": "Si O O Si Si O O O O Si O O O Si O Si O Si O O O O Si O Si Si Si Si O O Si O O O Si Si Si Si O O O O Si O O O Si O O O O O O O O Si O O O O O O O O O Si O Si O Si O Si O O O Hf O O Hf O Hf Hf Hf O O Hf Hf O Hf O O O Hf O Hf O O O O O Hf Hf O O Hf O Hf O O O O O O Hf Hf O O Hf O O O O O Hf O Hf O O O Hf O Hf O O O Hf Hf O O Hf O O O O Mo Mo O O O Mo Mo O Pa O O O O O O O O O O Mo O O O O Pa O O Mo O O O", "tags": "0111101011101010110111000111001100110100100001010011111111011110001000012122112121212112222112111121222122111121111221221211222222122112121121211111111111111111111111111111111", "positions_angstrom": [[6.169, 8.598, 8.684], [3.724, 9.712, 11.76], [9.859, 3.171, 9.906], [0.332, 10.165, 13.734], [6.678, 3.385, 14.55], [3.147, 6.063, 6.925], [2.368, 7.633, 11.192], [7.966, 6.501, 6.182], [5.061, 8.256, 9.916], [8.983, 7.941, 12.69], [1.339, 8.094, 19.718], [3.481, 0.656, 8.345], [8.902, 0.663, 9.992], [1.668, 5.991, 7.615], [7.365, 10.14, 12.136], [1.436, 3.488, 6.316], [4.752, 7.209, 12.211], [3.006, 0.422, 12.604], [7.749, 8.847, 8.876], [1.279, 5.244, 13.738], [5.582, 0.893, 10.317], [9.701, 6.554, 13.024], [9.06, 3.06, 6.662], [9.16, 4.525, 7.306], [2.323, 1.757, 8.533], [9.588, 4.459, 10.889], [6.758, 3.909, 11.6], [1.062, 7.097, 10.368], [2.502, 4.258, 5.303], [5.231, 5.897, 5.525], [8.942, 7.909, 9.645], [7.924, 4.692, 10.755], [0.892, 1.212, 9.054], [1.892, 6.64, 9.095], [3.964, 8.199, 11.213], [10.178, 5.123, 13.58], [6.396, 6.218, 6.669], [4.447, 6.873, 13.788], [6.425, 4.864, 7.606], [9.197, 1.808, 7.695], [5.781, 6.977, 14.68], [5.918, 7.503, 7.525], [6.14, 3.351, 7.029], [2.119, 2.193, 6.98], [5.834, 2.175, 8.099], [3.071, 2.864, 9.517], [3.899, 4.96, 5.952], [5.244, 2.651, 14.463], [10.445, 3.09, 5.721], [4.702, 3.563, 6.28], [2.817, 4.262, 11.783], [3.471, 0.501, 14.159], [0.084, 5.75, 10.625], [9.87, 4.014, 12.408], [6.762, 4.274, 13.135], [3.687, 3.137, 11.034], [5.282, 3.667, 10.93], [9.799, 0.584, 14.531], [7.493, 2.953, 6.147], [3.541, 1.739, 11.801], [8.35, 7.737, 11.151], [0.01, 8.306, 9.964], [1.386, 0.368, 12.652], [9.209, 6.753, 8.513], [0.376, 6.528, 6.695], [5.028, 0.92, 8.763], [10.063, 9.13, 12.704], [9.854, 1.72, 9.178], [5.696, 10.062, 8.263], [9.309, 6.097, 7.065], [1.32, 4.409, 7.676], [2.656, 4.479, 13.415], [8.243, 9.793, 23.577], [8.544, 4.532, 20.45], [2.989, 2.057, 25.343], [6.493, 3.429, 23.868], [4.592, 8.503, 19.645], [4.557, 3.368, 19.526], [4.745, 6.012, 24.97], [2.933, 8.436, 21.734], [2.993, 3.427, 23.87], [10.063, 9.238, 19.241], [9.992, 8.679, 23.87], [4.628, 0.683, 19.435], [6.496, 4.867, 25.394], [8.242, 2.634, 21.177], [0.966, 6.63, 18.017], [8.241, 7.267, 23.386], [1.245, 6.014, 24.97], [1.24, 7.266, 23.386], [9.993, 7.308, 25.343], [6.729, 0.881, 20.989], [8.782, 1.167, 16.204], [6.494, 10.117, 25.393], [1.406, 6.645, 21.272], [5.261, 8.759, 16.586], [8.96, 2.194, 19.46], [10.156, 2.96, 21.801], [2.99, 7.307, 25.345], [9.053, 8.178, 20.822], [2.992, 8.678, 23.872], [8.244, 6.014, 24.969], [4.738, 7.266, 23.387], [11.021, 5.551, 19.696], [1.243, 0.764, 24.968], [1.243, 9.792, 23.58], [1.372, 1.966, 21.225], [6.512, 8.788, 21.779], [6.4, 6.208, 21.292], [8.014, 4.532, 17.959], [1.239, 2.015, 23.384], [9.951, 7.862, 17.943], [7.786, 2.282, 14.838], [9.85, 3.935, 18.894], [8.408, 6.309, 21.424], [9.993, 10.117, 25.394], [4.736, 2.015, 23.384], [4.712, 7.174, 21.205], [1.244, 4.543, 23.58], [2.994, 10.116, 25.394], [2.957, 3.137, 21.712], [6.49, 2.059, 25.339], [10.198, 5.965, 22.098], [2.985, 9.684, 20.003], [2.996, 4.866, 25.395], [4.743, 0.765, 24.968], [9.99, 2.059, 25.339], [4.743, 4.542, 23.58], [6.49, 7.308, 25.342], [9.993, 3.429, 23.868], [9.29, 0.18, 21.378], [8.244, 0.765, 24.966], [4.742, 9.791, 23.58], [7.912, 6.93, 16.415], [3.39, 7.969, 14.27], [6.492, 8.679, 23.869], [4.658, 2.097, 21.149], [8.238, 2.018, 23.383], [6.333, 3.199, 21.766], [0.991, 1.296, 17.961], [9.994, 4.867, 25.394], [7.796, 9.638, 19.218], [8.244, 4.544, 23.578], [5.413, 5.678, 18.154], [4.224, 4.487, 18.173], [3.707, 2.062, 15.432], [10.241, 5.262, 17.188], [10.049, 2.502, 17.074], [3.898, 5.364, 13.906], [8.37, 5.287, 16.428], [7.749, 9.897, 21.021], [3.215, 5.901, 21.054], [2.987, 9.196, 15.958], [5.775, 9.713, 14.171], [2.302, 7.522, 16.812], [7.925, 8.227, 13.848], [2.171, 1.665, 16.309], [2.488, 10.103, 17.917], [7.44, 2.347, 11.69], [0.989, 0.265, 19.889], [2.657, 3.066, 14.167], [1.158, 2.802, 19.316], [9.362, 4.731, 14.878], [6.611, 8.639, 15.133], [3.059, 0.685, 21.368], [7.579, 9.748, 16.25], [2.688, 5.28, 18.25], [4.119, 3.486, 16.602], [5.936, -0.131, 17.983], [1.19, 9.418, 14.88], [4.603, 0.784, 16.397], [7.308, 0.768, 10.932], [6.824, 4.557, 15.642], [9.998, 0.015, 17.626], [7.104, 1.388, 17.518]]}, "run_times": ["melt and quench of 2 cells with the learned potential PET-MAD, 64 runs (175 atoms): 2,319 to 5,600 s each on 4 vCPUs (AMD EPYC, Intel Xeon).", "r²SCAN relaxation, 127 runs (175 atoms): 278 to 2,631 s each on 16 vCPUs (AMD EPYC, Intel Xeon).", "HSE06 single point, 4 runs (175 atoms): 526 to 1,227 s each on 16 vCPUs (AMD EPYC, Intel Xeon)."]}